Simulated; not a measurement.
{"material": "amorphous Mg₀.₈Si₀.₂O₁.₂ on GaN", "family": "amorphous insulators on GaN and silicon carbide", "design": {"channel": "GaN", "host": "Mg", "guest": "Si", "share": 0.2, "nitrogen": 0}, "what": "one periodic stack of amorphous Mg₀.₈Si₀.₂O₁.₂ and GaN(0001), with two interfaces", "formula": "Ga120Mg48H18N120O81Si12", "method": "Quenched from the melt with the learned potential PET-MAD, and partly relaxed in r²SCAN with the channel's inner planes held. The barriers use this stack's line-up, HSE06 edges for the channel, and dielectric-dependent PBE0 edges for the vibrating glass. The channel is two mirrored halves, whose backs are capped with hydrogen and face each other across a gap.", "check_against_measurements": {"summary": "Barriers for holes were compared with 18 photoemission values from three groups, mostly of simple oxides on GaN. A change of insulator within one group's values was 0.63 eV off, against 1.03 eV for predicting no change, but among the metal oxides alone it was hardly better than predicting no change. Barriers for electrons failed the same check (1.6 eV off, no better than no change), and oxynitrides, the interface's own dipole and the other properties are unchecked.", "properties": {"barrier for holes": {"bar": "missed, with an error in a change of 0.63 eV, where 0.5 was allowed and predicting no change gives 1.03", "least_change_taken_as_resolved": "0.65 eV"}}, "failed": {"barrier for electrons": "an error in a change of 1.63 eV, against a bar of 0.50 and 1.60 for predicting no change"}}, "known_limit": "Against 12 measured cases on GaN and SiC, ten of this method's conduction edges were within about 0.8 eV, as often high as low. MgO's was about 3 eV too low, and that of an oxide of Al and Ti 1.5 eV too high. So a change in the barrier for electrons between insulators was no better than predicting none.", "caveats": ["By our own rule, a cell is partly crystallised if its cations' strongest Bragg peak is over half a perfect crystal's. Glassy ones have 0.15 to 0.4 of it, and some lie between.", "The hybrid's gaps of these glasses can miss those of real films by about 2 eV either way. Silica's is 9.9 eV against a measured 8.9 (Afanas'ev and Stesmans, 2000), and MgO's barriers on GaN are 2.3 eV for holes and 0.1 for electrons, against a measured 1.2 and 2.8 (Supardan and colleagues, 2019)."], "why_null": "On GaN, this method put the conduction edge about 3 eV too low for MgO, and 1.5 eV too high for an oxide of Al and Ti, so it gives no barrier for electrons for insulators like those.", "against_photoemission": "This very pair wasn't compared. In the check's MgO on GaN, the insulator's conduction edge over the channel's valence edge is 2.91 eV below one group's measured value, and the barrier for holes is 1.12 eV above one group's measured value. This design may miss by another amount.", "quench_ps": 13.8, "partly_crystallised": false, "strongest_bragg_peak_of_the_cations": 0.229, "barriers_ev": {"electrons": null, "holes": 0.462}, "r2scan_gap_at_one_k_point_ev": 1.142, "largest_force_left_ev_angstrom": 0.055, "structure_from_learned_potential": {"lattice_angstrom": [[9.567, 5.524, 0.0], [-9.567, 5.524, 0.0], [0.0, 0.0, 46.47]], "sites_fractional": [["Ga", 0.0059, 0.5028, 0.6029], ["Ga", 0.1672, 0.8339, 0.6053], ["Ga", 0.9999, 0.9998, 0.597], ["Ga", 0.1687, 0.3421, 0.6053], ["Ga", 0.336, 0.671, 0.6038], ["Ga", 0.3441, 0.1676, 0.6048], ["Ga", 0.5006, 0.4998, 0.6041], ["Ga", 0.6641, 0.8318, 0.6025], ["Ga", 0.5039, 0.003, 0.6027], ["Ga", 0.6701, 0.3339, 0.6021], ["Ga", 0.8333, 0.6694, 0.6023], ["Ga", 0.835, 0.1674, 0.6051], ["N", 0.1686, 0.6702, 0.5897], ["N", 0.334, 0.0, 0.5904], ["N", 0.1722, 0.1711, 0.5942], ["N", 0.3343, 0.5026, 0.5903], ["N", 0.4979, 0.8357, 0.5893], ["N", 0.5019, 0.3335, 0.5897], ["N", 0.6645, 0.665, 0.5888], ["N", 0.8343, 0.0008, 0.5894], ["N", 0.6702, 0.1665, 0.5891], ["N", 0.8376, 0.5014, 0.5903], ["N", 0.0042, 0.8361, 0.5889], ["N", 0.002, 0.3335, 0.5902], ["Ga", 0.1672, 0.6674, 0.5479], ["Ga", 0.3332, 0.9995, 0.5481], ["Ga", 0.1694, 0.1693, 0.5478], ["Ga", 0.334, 0.5011, 0.5481], ["Ga", 0.499, 0.8334, 0.5475], ["Ga", 0.5006, 0.3339, 0.5477], ["Ga", 0.6659, 0.6661, 0.5475], ["Ga", 0.8315, 0.0001, 0.5471], ["Ga", 0.6671, 0.1663, 0.5475], ["Ga", 0.8341, 0.5, 0.5478], ["Ga", 0.0008, 0.832, 0.5468], ["Ga", 0.9999, 0.3331, 0.5481], ["N", 0.0, 0.5, 0.5341], ["N", 0.1667, 0.8333, 0.5341], ["N", 0.0, 0.0, 0.5341], ["N", 0.1667, 0.3333, 0.5341], ["N", 0.3333, 0.6667, 0.5341], ["N", 0.3333, 0.1667, 0.5341], ["N", 0.5, 0.5, 0.5341], ["N", 0.6667, 0.8333, 0.5341], ["N", 0.5, 0.0, 0.5341], ["N", 0.6667, 0.3333, 0.5341], ["N", 0.8333, 0.6667, 0.5341], ["N", 0.8333, 0.1667, 0.5341], ["Ga", 0.0, 0.5, 0.492], ["Ga", 0.1667, 0.8333, 0.492], ["Ga", 0.0, 0.0, 0.492], ["Ga", 0.1667, 0.3333, 0.492], ["Ga", 0.3333, 0.6667, 0.492], ["Ga", 0.3333, 0.1667, 0.492], ["Ga", 0.5, 0.5, 0.492], ["Ga", 0.6667, 0.8333, 0.492], ["Ga", 0.5, 0.0, 0.492], ["Ga", 0.6667, 0.3333, 0.492], ["Ga", 0.8333, 0.6667, 0.492], ["Ga", 0.8333, 0.1667, 0.492], ["N", 0.1667, 0.6667, 0.4782], ["N", 0.3333, 1.0, 0.4782], ["N", 0.1667, 0.1667, 0.4782], ["N", 0.3333, 0.5, 0.4782], ["N", 0.5, 0.8333, 0.4782], ["N", 0.5, 0.3333, 0.4782], ["N", 0.6667, 0.6667, 0.4782], ["N", 0.8333, 1.0, 0.4782], ["N", 0.6667, 0.1667, 0.4782], ["N", 0.8333, 0.5, 0.4782], ["N", 0.0, 0.8333, 0.4782], ["N", 1.0, 0.3333, 0.4782], ["Ga", 0.1667, 0.6667, 0.4361], ["Ga", 0.3333, 1.0, 0.4361], ["Ga", 0.1667, 0.1667, 0.4361], ["Ga", 0.3333, 0.5, 0.4361], ["Ga", 0.5, 0.8333, 0.4361], ["Ga", 0.5, 0.3333, 0.4361], ["Ga", 0.6667, 0.6667, 0.4361], ["Ga", 0.8333, 1.0, 0.4361], ["Ga", 0.6667, 0.1667, 0.4361], ["Ga", 0.8333, 0.5, 0.4361], ["Ga", 0.0, 0.8333, 0.4361], ["Ga", 1.0, 0.3333, 0.4361], ["N", 0.0, 0.5, 0.4223], ["N", 0.1667, 0.8333, 0.4223], ["N", 0.0, 0.0, 0.4223], ["N", 0.1667, 0.3333, 0.4223], ["N", 0.3333, 0.6667, 0.4223], ["N", 0.3333, 0.1667, 0.4223], ["N", 0.5, 0.5, 0.4223], ["N", 0.6667, 0.8333, 0.4223], ["N", 0.5, 0.0, 0.4223], ["N", 0.6667, 0.3333, 0.4223], ["N", 0.8333, 0.6667, 0.4223], ["N", 0.8333, 0.1667, 0.4223], ["Ga", 0.0, 0.5, 0.3802], ["Ga", 0.1667, 0.8333, 0.3802], ["Ga", 0.0, 0.0, 0.3802], ["Ga", 0.1667, 0.3333, 0.3802], ["Ga", 0.3333, 0.6667, 0.3802], ["Ga", 0.3333, 0.1667, 0.3802], ["Ga", 0.5, 0.5, 0.3802], ["Ga", 0.6667, 0.8333, 0.3802], ["Ga", 0.5, 0.0, 0.3802], ["Ga", 0.6667, 0.3333, 0.3802], ["Ga", 0.8333, 0.6667, 0.3802], ["Ga", 0.8333, 0.1667, 0.3802], ["N", 0.1667, 0.6667, 0.3664], ["N", 0.3333, 1.0, 0.3664], ["N", 0.1667, 0.1667, 0.3664], ["N", 0.3333, 0.5, 0.3664], ["N", 0.5, 0.8333, 0.3664], ["N", 0.5, 0.3333, 0.3664], ["N", 0.6667, 0.6667, 0.3664], ["N", 0.8333, 1.0, 0.3664], ["N", 0.6667, 0.1667, 0.3664], ["N", 0.8333, 0.5, 0.3664], ["N", 0.0, 0.8333, 0.3664], ["N", 1.0, 0.3333, 0.3664], ["H", 0.3333, 1.0, 0.3445], ["H", 0.1667, 0.1667, 0.3445], ["H", 0.3333, 0.5, 0.3445], ["H", 0.5, 0.8333, 0.3445], ["H", 0.6667, 0.6667, 0.3445], ["H", 0.6667, 0.1667, 0.3445], ["H", 0.8333, 0.5, 0.3445], ["H", 0.0, 0.8333, 0.3445], ["H", 1.0, 0.3333, 0.3445], ["Ga", 0.9918, 0.4967, 0.0024], ["Ga", 0.165, 0.8285, 0.9995], ["Ga", 0.9997, 0.9968, 0.9986], ["Ga", 0.1638, 0.3299, 0.0006], ["Ga", 0.3308, 0.6631, 0.0028], ["Ga", 0.327, 0.1605, 0.9994], ["Ga", 0.4971, 0.4975, 0.0031], ["Ga", 0.6659, 0.839, 0.0], ["Ga", 0.4962, 0.9993, 0.0001], ["Ga", 0.6635, 0.3314, 0.0014], ["Ga", 0.8319, 0.6654, 0.0022], ["Ga", 0.835, 0.1674, 0.9984], ["N", 0.163, 0.6608, 0.0141], ["N", 0.3297, 0.9965, 0.0142], ["N", 0.1632, 0.165, 0.0138], ["N", 0.3302, 0.4962, 0.0149], ["N", 0.4966, 0.8311, 0.0141], ["N", 0.4968, 0.33, 0.0135], ["N", 0.664, 0.6685, 0.0134], ["N", 0.8339, 0.0013, 0.0133], ["N", 0.6676, 0.1673, 0.0133], ["N", 0.8268, 0.4969, 0.0155], ["N", 0.9986, 0.8303, 0.014], ["N", 0.9988, 0.3328, 0.0135], ["Ga", 0.1662, 0.6667, 0.0564], ["Ga", 0.3329, 0.9995, 0.0558], ["Ga", 0.1662, 0.166, 0.0557], ["Ga", 0.3323, 0.4991, 0.0569], ["Ga", 0.5002, 0.8337, 0.0562], ["Ga", 0.4993, 0.3319, 0.0562], ["Ga", 0.6668, 0.6678, 0.0562], ["Ga", 0.8342, 0.0006, 0.0555], ["Ga", 0.6673, 0.1665, 0.0557], ["Ga", 0.8323, 0.4995, 0.0571], ["Ga", 0.0006, 0.8339, 0.0559], ["Ga", 0.9996, 0.3326, 0.056], ["N", 0.0, 0.5, 0.0697], ["N", 0.1667, 0.8333, 0.0697], ["N", 0.0, 0.0, 0.0697], ["N", 0.1667, 0.3333, 0.0697], ["N", 0.3333, 0.6667, 0.0697], ["N", 0.3333, 0.1667, 0.0697], ["N", 0.5, 0.5, 0.0697], ["N", 0.6667, 0.8333, 0.0697], ["N", 0.5, 0.0, 0.0697], ["N", 0.6667, 0.3333, 0.0697], ["N", 0.8333, 0.6667, 0.0697], ["N", 0.8333, 0.1667, 0.0697], ["Ga", 0.0, 0.5, 0.1118], ["Ga", 0.1667, 0.8333, 0.1118], ["Ga", 0.0, 0.0, 0.1118], ["Ga", 0.1667, 0.3333, 0.1118], ["Ga", 0.3333, 0.6667, 0.1118], ["Ga", 0.3333, 0.1667, 0.1118], ["Ga", 0.5, 0.5, 0.1118], ["Ga", 0.6667, 0.8333, 0.1118], ["Ga", 0.5, 0.0, 0.1118], ["Ga", 0.6667, 0.3333, 0.1118], ["Ga", 0.8333, 0.6667, 0.1118], ["Ga", 0.8333, 0.1667, 0.1118], ["N", 0.1667, 0.6667, 0.1256], ["N", 0.3333, 1.0, 0.1256], ["N", 0.1667, 0.1667, 0.1256], ["N", 0.3333, 0.5, 0.1256], ["N", 0.5, 0.8333, 0.1256], ["N", 0.5, 0.3333, 0.1256], ["N", 0.6667, 0.6667, 0.1256], ["N", 0.8333, 1.0, 0.1256], ["N", 0.6667, 0.1667, 0.1256], ["N", 0.8333, 0.5, 0.1256], ["N", 0.0, 0.8333, 0.1256], ["N", 1.0, 0.3333, 0.1256], ["Ga", 0.1667, 0.6667, 0.1677], ["Ga", 0.3333, 1.0, 0.1677], ["Ga", 0.1667, 0.1667, 0.1677], ["Ga", 0.3333, 0.5, 0.1677], ["Ga", 0.5, 0.8333, 0.1677], ["Ga", 0.5, 0.3333, 0.1677], ["Ga", 0.6667, 0.6667, 0.1677], ["Ga", 0.8333, 1.0, 0.1677], ["Ga", 0.6667, 0.1667, 0.1677], ["Ga", 0.8333, 0.5, 0.1677], ["Ga", 0.0, 0.8333, 0.1677], ["Ga", 1.0, 0.3333, 0.1677], ["N", 0.0, 0.5, 0.1814], ["N", 0.1667, 0.8333, 0.1814], ["N", 0.0, 0.0, 0.1814], ["N", 0.1667, 0.3333, 0.1814], ["N", 0.3333, 0.6667, 0.1814], ["N", 0.3333, 0.1667, 0.1814], ["N", 0.5, 0.5, 0.1814], ["N", 0.6667, 0.8333, 0.1814], ["N", 0.5, 0.0, 0.1814], ["N", 0.6667, 0.3333, 0.1814], ["N", 0.8333, 0.6667, 0.1814], ["N", 0.8333, 0.1667, 0.1814], ["Ga", 0.0, 0.5, 0.2236], ["Ga", 0.1667, 0.8333, 0.2236], ["Ga", 0.0, 0.0, 0.2236], ["Ga", 0.1667, 0.3333, 0.2236], ["Ga", 0.3333, 0.6667, 0.2236], ["Ga", 0.3333, 0.1667, 0.2236], ["Ga", 0.5, 0.5, 0.2236], ["Ga", 0.6667, 0.8333, 0.2236], ["Ga", 0.5, 0.0, 0.2236], ["Ga", 0.6667, 0.3333, 0.2236], ["Ga", 0.8333, 0.6667, 0.2236], ["Ga", 0.8333, 0.1667, 0.2236], ["N", 0.1667, 0.6667, 0.2373], ["N", 0.3333, 1.0, 0.2373], ["N", 0.1667, 0.1667, 0.2373], ["N", 0.3333, 0.5, 0.2373], ["N", 0.5, 0.8333, 0.2373], ["N", 0.5, 0.3333, 0.2373], ["N", 0.6667, 0.6667, 0.2373], ["N", 0.8333, 1.0, 0.2373], ["N", 0.6667, 0.1667, 0.2373], ["N", 0.8333, 0.5, 0.2373], ["N", 0.0, 0.8333, 0.2373], ["N", 1.0, 0.3333, 0.2373], ["H", 0.3333, 1.0, 0.2593], ["H", 0.1667, 0.1667, 0.2593], ["H", 0.3333, 0.5, 0.2593], ["H", 0.5, 0.8333, 0.2593], ["H", 0.6667, 0.6667, 0.2593], ["H", 0.6667, 0.1667, 0.2593], ["H", 0.8333, 0.5, 0.2593], ["H", 0.0, 0.8333, 0.2593], ["H", 1.0, 0.3333, 0.2593], ["O", 0.518, 0.0014, 0.9618], ["O", 0.9138, 0.6048, 0.8559], ["Mg", 0.5998, 0.2239, 0.8231], ["O", 0.9552, 0.5033, 0.9628], ["Si", 0.364, 0.2624, 0.8026], ["O", 0.9539, 0.0027, 0.8342], ["O", 0.0939, 0.2454, 0.721], ["O", 0.6999, 0.9476, 0.8574], ["Mg", 0.6631, 0.6743, 0.9463], ["O", 0.8828, 0.2661, 0.6956], ["O", 0.3746, 0.3489, 0.7053], ["Mg", 0.7569, 0.9109, 0.8184], ["Si", 0.721, 0.1172, 0.7738], ["Mg", 0.9812, 0.0781, 0.7494], ["O", 0.4899, 0.6317, 0.7363], ["Mg", 0.142, 0.6805, 0.7712], ["Mg", 0.3114, 0.2631, 0.8663], ["O", 0.2914, 0.7813, 0.8105], ["Mg", 0.2842, 0.5905, 0.8899], ["O", 0.9258, 0.305, 0.8612], ["O", 0.4316, 0.7916, 0.9035], ["O", 0.6659, 0.3045, 0.6415], ["O", 0.0967, 0.4996, 0.9133], ["Mg", 0.3187, 0.9682, 0.8259], ["O", 0.6451, 0.966, 0.7904], ["O", 0.8327, 0.8856, 0.7324], ["Mg", 0.0231, 0.3017, 0.9276], ["Mg", 0.1935, 0.9897, 0.6712], ["Mg", 0.876, 0.574, 0.7269], ["O", 0.1013, 0.3685, 0.8132], ["Mg", 0.4266, 0.9525, 0.8869], ["O", 0.002, 0.9866, 0.9598], ["Mg", 0.3431, 0.3339, 0.6626], ["Mg", 0.022, 0.3824, 0.7249], ["O", 0.3855, 0.1728, 0.6464], ["O", 0.6907, 0.4686, 0.8123], ["O", 0.1836, 0.0675, 0.8693], ["Si", 0.8178, 0.4983, 0.9476], ["O", 0.3202, 0.1546, 0.9607], ["Mg", 0.9724, 0.6874, 0.6649], ["Mg", 0.8474, 0.3648, 0.6652], ["O", 0.8849, 0.1743, 0.7647], ["O", 0.5339, 0.8852, 0.6945], ["O", 0.7046, 0.7052, 0.6946], ["O", 0.1179, 0.8958, 0.8153], ["O", 0.1853, 0.3654, 0.96], ["O", 0.6764, 0.5783, 0.8603], ["O", 0.0295, 0.5029, 0.6437], ["Si", 0.0824, 0.3696, 0.8476], ["Mg", 0.621, 0.8086, 0.7194], ["O", 0.0178, 0.8527, 0.9006], ["O", 0.1688, 0.1567, 0.6772], ["O", 0.6669, 0.8423, 0.9596], ["O", 0.4163, 0.6163, 0.7988], ["O", 0.185, 0.5367, 0.6928], ["Si", 0.532, 0.1733, 0.6577], ["O", 0.6978, 0.7239, 0.7992], ["Mg", 0.8388, 0.6884, 0.8893], ["O", 0.2107, 0.8348, 0.8642], ["O", 0.3332, 0.643, 0.9607], ["O", 0.1888, 0.0843, 0.7319], ["O", 0.4971, 0.4905, 0.6433], ["Mg", 0.7875, 0.4589, 0.7791], ["Mg", 0.082, 0.7036, 0.8295], ["O", 0.3393, 0.7973, 0.7486], ["O", 0.6297, 0.1256, 0.9038], ["O", 0.7923, 0.6193, 0.9626], ["O", 0.7075, 0.3493, 0.8576], ["Mg", 0.7314, 0.2534, 0.7192], ["Si", 0.3328, 0.4984, 0.9487], ["O", 0.447, 0.6206, 0.8608], ["Si", 0.1772, 0.5218, 0.6585], ["O", 0.8366, 0.5212, 0.9138], ["Mg", 0.4544, 0.9679, 0.7226], ["Mg", 0.308, 0.6216, 0.7296], ["Mg", 0.5594, 0.2298, 0.8822], ["Mg", 0.8559, 0.0066, 0.941], ["O", 0.1553, 0.2986, 0.8663], ["O", 0.8642, 0.5225, 0.6876], ["Mg", 0.4569, 0.3014, 0.9385], ["Si", 0.0613, 0.0034, 0.81], ["O", 0.7401, 0.2482, 0.7942], ["Mg", 0.8526, 0.7661, 0.7681], ["O", 0.9688, 0.9601, 0.7809], ["O", 0.1591, 0.8346, 0.6444], ["O", 0.8388, 0.1648, 0.6438], ["O", 0.9981, 0.845, 0.6926], ["Mg", 0.5618, 0.5166, 0.7185], ["O", 0.1924, 0.1643, 0.8051], ["O", 0.8533, 0.9752, 0.6806], ["O", 0.6744, 0.7036, 0.9066], ["O", 0.1839, 0.3817, 0.6463], ["O", 0.4758, 0.0797, 0.8533], ["O", 0.6742, 0.3454, 0.9577], ["O", 0.3066, 0.6658, 0.6442], ["Mg", 0.1434, 0.8907, 0.7266], ["O", 0.8654, 0.4074, 0.745], ["O", 0.9212, 0.1193, 0.906], ["O", 0.6353, 0.8198, 0.6402], ["Mg", 0.5539, 0.5843, 0.7727], ["Mg", 0.5891, 0.7926, 0.881], ["O", 0.2901, 0.9253, 0.6973], ["Mg", 0.687, 0.9827, 0.6643], ["O", 0.8337, 0.6891, 0.6402], ["Mg", 0.6596, 0.6681, 0.6542], ["O", 0.4758, 0.4967, 0.9616], ["O", 0.7066, 0.5566, 0.7495], ["Mg", 0.0155, 0.0869, 0.872], ["O", 0.2899, 0.9853, 0.9098], ["Mg", 0.522, 0.5262, 0.8885], ["Mg", 0.488, 0.8346, 0.943], ["O", 0.4651, 0.3279, 0.8976], ["Mg", 0.1338, 0.6407, 0.9421], ["O", 0.9855, 0.5589, 0.7977], ["Mg", 0.9801, 0.1781, 0.6775], ["O", 0.3581, 0.499, 0.9154], ["Si", 0.7518, 0.5009, 0.8443], ["O", 0.155, 0.4955, 0.7568], ["O", 0.4165, 0.3585, 0.8323], ["O", 0.1554, 0.5406, 0.8558], ["Mg", 0.166, 0.9726, 0.9422], ["O", 0.162, 0.8085, 0.9609], ["Si", 0.8573, 0.8535, 0.699], ["Mg", 0.3662, 0.8445, 0.6689], ["O", 0.5687, 0.1853, 0.691], ["Mg", 0.67, 0.1603, 0.9434], ["Mg", 0.9578, 0.4821, 0.8813], ["Mg", 0.4464, 0.8083, 0.7841], ["Mg", 0.3239, 0.6443, 0.8313], ["O", 0.5081, 0.0209, 0.6439], ["Si", 0.2176, 0.2132, 0.7116], ["Mg", 0.5487, 0.5763, 0.828], ["O", 0.015, 0.7359, 0.7495], ["O", 0.8489, 0.1773, 0.9585], ["Si", 0.1701, 0.929, 0.8845], ["O", 0.625, 0.0954, 0.7451], ["Mg", 0.2557, 0.4381, 0.7842], ["Mg", 0.7739, 0.1237, 0.8778], ["O", 0.4246, 0.1567, 0.8013], ["O", 0.3959, 0.3761, 0.7771], ["Mg", 0.9687, 0.3769, 0.7845]]}, "structure_after_r2scan": {"lattice_angstrom": [[9.567, 5.524, 0.0], [-9.567, 5.524, 0.0], [0.0, 0.0, 46.47]], "sites_fractional": [["Ga", 0.007, 0.503, 0.6033], ["Ga", 0.1671, 0.8337, 0.6053], ["Ga", 0.0006, 0.9993, 0.5979], ["Ga", 0.1697, 0.3424, 0.6054], ["Ga", 0.3372, 0.6716, 0.6032], ["Ga", 0.3453, 0.1674, 0.6051], ["Ga", 0.5013, 0.5001, 0.6043], ["Ga", 0.6653, 0.8326, 0.6029], ["Ga", 0.5047, 0.0027, 0.6033], ["Ga", 0.6711, 0.334, 0.6027], ["Ga", 0.8336, 0.6697, 0.6026], ["Ga", 0.8365, 0.168, 0.6057], ["N", 0.1689, 0.6701, 0.5895], ["N", 0.3351, 0.0001, 0.5904], ["N", 0.1734, 0.1714, 0.5938], ["N", 0.3352, 0.5028, 0.59], ["N", 0.4996, 0.8366, 0.5891], ["N", 0.5033, 0.3339, 0.5897], ["N", 0.665, 0.6656, 0.5887], ["N", 0.8355, 0.0015, 0.5896], ["N", 0.671, 0.1667, 0.5893], ["N", 0.8385, 0.5015, 0.5905], ["N", 0.0042, 0.8359, 0.5887], ["N", 0.003, 0.3339, 0.5901], ["Ga", 0.167, 0.6673, 0.548], ["Ga", 0.3334, 0.9995, 0.5484], ["Ga", 0.1695, 0.1694, 0.5483], ["Ga", 0.3341, 0.501, 0.5482], ["Ga", 0.4994, 0.8337, 0.5477], ["Ga", 0.5008, 0.334, 0.5481], ["Ga", 0.6659, 0.6662, 0.5477], ["Ga", 0.8319, 0.0003, 0.5475], ["Ga", 0.6672, 0.1663, 0.548], ["Ga", 0.8342, 0.4999, 0.5482], ["Ga", 0.0008, 0.8322, 0.5471], ["Ga", 0.0, 0.3332, 0.5484], ["N", 0.0, 0.5, 0.5341], ["N", 0.1667, 0.8333, 0.5341], ["N", 0.0, 0.0, 0.5341], ["N", 0.1667, 0.3333, 0.5341], ["N", 0.3333, 0.6667, 0.5341], ["N", 0.3333, 0.1667, 0.5341], ["N", 0.5, 0.5, 0.5341], ["N", 0.6667, 0.8333, 0.5341], ["N", 0.5, 0.0, 0.5341], ["N", 0.6667, 0.3333, 0.5341], ["N", 0.8333, 0.6667, 0.5341], ["N", 0.8333, 0.1667, 0.5341], ["Ga", 0.0, 0.5, 0.492], ["Ga", 0.1667, 0.8333, 0.492], ["Ga", 0.0, 0.0, 0.492], ["Ga", 0.1667, 0.3333, 0.492], ["Ga", 0.3333, 0.6667, 0.492], ["Ga", 0.3333, 0.1667, 0.492], ["Ga", 0.5, 0.5, 0.492], ["Ga", 0.6667, 0.8333, 0.492], ["Ga", 0.5, 0.0, 0.492], ["Ga", 0.6667, 0.3333, 0.492], ["Ga", 0.8333, 0.6667, 0.492], ["Ga", 0.8333, 0.1667, 0.492], ["N", 0.1667, 0.6667, 0.4782], ["N", 0.3333, 1.0, 0.4782], ["N", 0.1667, 0.1667, 0.4782], ["N", 0.3333, 0.5, 0.4782], ["N", 0.5, 0.8333, 0.4782], ["N", 0.5, 0.3333, 0.4782], ["N", 0.6667, 0.6667, 0.4782], ["N", 0.8333, 1.0, 0.4782], ["N", 0.6667, 0.1667, 0.4782], ["N", 0.8333, 0.5, 0.4782], ["N", 0.0, 0.8333, 0.4782], ["N", 1.0, 0.3333, 0.4782], ["Ga", 0.1667, 0.6667, 0.4361], ["Ga", 0.3333, 1.0, 0.4361], ["Ga", 0.1667, 0.1667, 0.4361], ["Ga", 0.3333, 0.5, 0.4361], ["Ga", 0.5, 0.8333, 0.4361], ["Ga", 0.5, 0.3333, 0.4361], ["Ga", 0.6667, 0.6667, 0.4361], ["Ga", 0.8333, 1.0, 0.4361], ["Ga", 0.6667, 0.1667, 0.4361], ["Ga", 0.8333, 0.5, 0.4361], ["Ga", 0.0, 0.8333, 0.4361], ["Ga", 1.0, 0.3333, 0.4361], ["N", 0.0, 0.5, 0.4223], ["N", 0.1667, 0.8333, 0.4223], ["N", 0.0, 0.0, 0.4223], ["N", 0.1667, 0.3333, 0.4223], ["N", 0.3333, 0.6667, 0.4223], ["N", 0.3333, 0.1667, 0.4223], ["N", 0.5, 0.5, 0.4223], ["N", 0.6667, 0.8333, 0.4223], ["N", 0.5, 0.0, 0.4223], ["N", 0.6667, 0.3333, 0.4223], ["N", 0.8333, 0.6667, 0.4223], ["N", 0.8333, 0.1667, 0.4223], ["Ga", 0.0, 0.5, 0.3802], ["Ga", 0.1667, 0.8333, 0.3802], ["Ga", 0.0, 0.0, 0.3802], ["Ga", 0.1667, 0.3333, 0.3802], ["Ga", 0.3333, 0.6667, 0.3802], ["Ga", 0.3333, 0.1667, 0.3802], ["Ga", 0.5, 0.5, 0.3802], ["Ga", 0.6667, 0.8333, 0.3802], ["Ga", 0.5, 0.0, 0.3802], ["Ga", 0.6667, 0.3333, 0.3802], ["Ga", 0.8333, 0.6667, 0.3802], ["Ga", 0.8333, 0.1667, 0.3802], ["N", 0.1667, 0.6667, 0.3664], ["N", 0.3333, 1.0, 0.3664], ["N", 0.1667, 0.1667, 0.3664], ["N", 0.3333, 0.5, 0.3664], ["N", 0.5, 0.8333, 0.3664], ["N", 0.5, 0.3333, 0.3664], ["N", 0.6667, 0.6667, 0.3664], ["N", 0.8333, 1.0, 0.3664], ["N", 0.6667, 0.1667, 0.3664], ["N", 0.8333, 0.5, 0.3664], ["N", 0.0, 0.8333, 0.3664], ["N", 1.0, 0.3333, 0.3664], ["H", 0.3333, 1.0, 0.3445], ["H", 0.1667, 0.1667, 0.3445], ["H", 0.3333, 0.5, 0.3445], ["H", 0.5, 0.8333, 0.3445], ["H", 0.6667, 0.6667, 0.3445], ["H", 0.6667, 0.1667, 0.3445], ["H", 0.8333, 0.5, 0.3445], ["H", 0.0, 0.8333, 0.3445], ["H", 1.0, 0.3333, 0.3445], ["Ga", 0.9942, 0.4997, 0.0008], ["Ga", 0.1642, 0.8269, 0.999], ["Ga", 0.0002, 0.9971, 0.9981], ["Ga", 0.1643, 0.3319, 0.0002], ["Ga", 0.3324, 0.6639, 0.0021], ["Ga", 0.3272, 0.1616, 0.9998], ["Ga", 0.4971, 0.4976, 0.0025], ["Ga", 0.666, 0.8403, 0.9995], ["Ga", 0.496, 0.9995, 0.0001], ["Ga", 0.6631, 0.3311, 0.0017], ["Ga", 0.8308, 0.6654, 0.0023], ["Ga", 0.8356, 0.1689, 0.9986], ["N", 0.1644, 0.6611, 0.014], ["N", 0.329, 0.9964, 0.0141], ["N", 0.1629, 0.1662, 0.0137], ["N", 0.331, 0.4964, 0.015], ["N", 0.4976, 0.8324, 0.0143], ["N", 0.4973, 0.3308, 0.0139], ["N", 0.6633, 0.669, 0.0135], ["N", 0.8346, 0.0023, 0.0132], ["N", 0.6677, 0.1676, 0.0136], ["N", 0.8279, 0.4974, 0.0154], ["N", 0.9982, 0.8304, 0.0139], ["N", 0.9997, 0.3353, 0.0133], ["Ga", 0.1662, 0.6665, 0.0559], ["Ga", 0.3327, 0.9993, 0.0556], ["Ga", 0.1658, 0.1663, 0.0555], ["Ga", 0.3323, 0.4992, 0.0566], ["Ga", 0.5002, 0.8337, 0.056], ["Ga", 0.4993, 0.3322, 0.0561], ["Ga", 0.6664, 0.6679, 0.0559], ["Ga", 0.8342, 0.0007, 0.0552], ["Ga", 0.6672, 0.1664, 0.0556], ["Ga", 0.8327, 0.4996, 0.0567], ["Ga", 0.0006, 0.8339, 0.0556], ["Ga", 0.9998, 0.3333, 0.0555], ["N", 0.0, 0.5, 0.0697], ["N", 0.1667, 0.8333, 0.0697], ["N", 0.0, 0.0, 0.0697], ["N", 0.1667, 0.3333, 0.0697], ["N", 0.3333, 0.6667, 0.0697], ["N", 0.3333, 0.1667, 0.0697], ["N", 0.5, 0.5, 0.0697], ["N", 0.6667, 0.8333, 0.0697], ["N", 0.5, 0.0, 0.0697], ["N", 0.6667, 0.3333, 0.0697], ["N", 0.8333, 0.6667, 0.0697], ["N", 0.8333, 0.1667, 0.0697], ["Ga", 0.0, 0.5, 0.1118], ["Ga", 0.1667, 0.8333, 0.1118], ["Ga", 0.0, 0.0, 0.1118], ["Ga", 0.1667, 0.3333, 0.1118], ["Ga", 0.3333, 0.6667, 0.1118], ["Ga", 0.3333, 0.1667, 0.1118], ["Ga", 0.5, 0.5, 0.1118], ["Ga", 0.6667, 0.8333, 0.1118], ["Ga", 0.5, 0.0, 0.1118], ["Ga", 0.6667, 0.3333, 0.1118], ["Ga", 0.8333, 0.6667, 0.1118], ["Ga", 0.8333, 0.1667, 0.1118], ["N", 0.1667, 0.6667, 0.1256], ["N", 0.3333, 1.0, 0.1256], ["N", 0.1667, 0.1667, 0.1256], ["N", 0.3333, 0.5, 0.1256], ["N", 0.5, 0.8333, 0.1256], ["N", 0.5, 0.3333, 0.1256], ["N", 0.6667, 0.6667, 0.1256], ["N", 0.8333, 1.0, 0.1256], ["N", 0.6667, 0.1667, 0.1256], ["N", 0.8333, 0.5, 0.1256], ["N", 0.0, 0.8333, 0.1256], ["N", 1.0, 0.3333, 0.1256], ["Ga", 0.1667, 0.6667, 0.1677], ["Ga", 0.3333, 1.0, 0.1677], ["Ga", 0.1667, 0.1667, 0.1677], ["Ga", 0.3333, 0.5, 0.1677], ["Ga", 0.5, 0.8333, 0.1677], ["Ga", 0.5, 0.3333, 0.1677], ["Ga", 0.6667, 0.6667, 0.1677], ["Ga", 0.8333, 1.0, 0.1677], ["Ga", 0.6667, 0.1667, 0.1677], ["Ga", 0.8333, 0.5, 0.1677], ["Ga", 0.0, 0.8333, 0.1677], ["Ga", 1.0, 0.3333, 0.1677], ["N", 0.0, 0.5, 0.1814], ["N", 0.1667, 0.8333, 0.1814], ["N", 0.0, 0.0, 0.1814], ["N", 0.1667, 0.3333, 0.1814], ["N", 0.3333, 0.6667, 0.1814], ["N", 0.3333, 0.1667, 0.1814], ["N", 0.5, 0.5, 0.1814], ["N", 0.6667, 0.8333, 0.1814], ["N", 0.5, 0.0, 0.1814], ["N", 0.6667, 0.3333, 0.1814], ["N", 0.8333, 0.6667, 0.1814], ["N", 0.8333, 0.1667, 0.1814], ["Ga", 0.0, 0.5, 0.2236], ["Ga", 0.1667, 0.8333, 0.2236], ["Ga", 0.0, 0.0, 0.2236], ["Ga", 0.1667, 0.3333, 0.2236], ["Ga", 0.3333, 0.6667, 0.2236], ["Ga", 0.3333, 0.1667, 0.2236], ["Ga", 0.5, 0.5, 0.2236], ["Ga", 0.6667, 0.8333, 0.2236], ["Ga", 0.5, 0.0, 0.2236], ["Ga", 0.6667, 0.3333, 0.2236], ["Ga", 0.8333, 0.6667, 0.2236], ["Ga", 0.8333, 0.1667, 0.2236], ["N", 0.1667, 0.6667, 0.2373], ["N", 0.3333, 1.0, 0.2373], ["N", 0.1667, 0.1667, 0.2373], ["N", 0.3333, 0.5, 0.2373], ["N", 0.5, 0.8333, 0.2373], ["N", 0.5, 0.3333, 0.2373], ["N", 0.6667, 0.6667, 0.2373], ["N", 0.8333, 1.0, 0.2373], ["N", 0.6667, 0.1667, 0.2373], ["N", 0.8333, 0.5, 0.2373], ["N", 0.0, 0.8333, 0.2373], ["N", 1.0, 0.3333, 0.2373], ["H", 0.3333, 1.0, 0.2593], ["H", 0.1667, 0.1667, 0.2593], ["H", 0.3333, 0.5, 0.2593], ["H", 0.5, 0.8333, 0.2593], ["H", 0.6667, 0.6667, 0.2593], ["H", 0.6667, 0.1667, 0.2593], ["H", 0.8333, 0.5, 0.2593], ["H", 0.0, 0.8333, 0.2593], ["H", 1.0, 0.3333, 0.2593], ["O", 0.5189, 0.0026, 0.962], ["O", 0.923, 0.6122, 0.8557], ["Mg", 0.6052, 0.2338, 0.8225], ["O", 0.9485, 0.5032, 0.9621], ["Si", 0.3683, 0.2598, 0.8028], ["O", 0.9566, 0.0025, 0.8353], ["O", 0.096, 0.2426, 0.7207], ["O", 0.6976, 0.9496, 0.8568], ["Mg", 0.6614, 0.6764, 0.9455], ["O", 0.8781, 0.261, 0.697], ["O", 0.3773, 0.3471, 0.7058], ["Mg", 0.7597, 0.9078, 0.8187], ["Si", 0.7261, 0.1131, 0.7735], ["Mg", 0.9884, 0.0758, 0.7499], ["O", 0.4889, 0.6302, 0.7368], ["Mg", 0.1421, 0.6728, 0.7709], ["Mg", 0.3175, 0.2392, 0.8663], ["O", 0.2976, 0.7837, 0.8103], ["Mg", 0.2853, 0.6006, 0.8908], ["O", 0.9414, 0.2944, 0.8597], ["O", 0.4411, 0.7988, 0.9028], ["O", 0.6684, 0.3032, 0.6419], ["O", 0.0893, 0.5094, 0.9113], ["Mg", 0.3267, 0.9719, 0.8253], ["O", 0.654, 0.9576, 0.7883], ["O", 0.8361, 0.886, 0.7331], ["Mg", 0.0233, 0.3146, 0.9279], ["Mg", 0.1908, 0.9848, 0.6722], ["Mg", 0.8769, 0.5728, 0.7264], ["O", 0.1118, 0.3637, 0.8127], ["Mg", 0.442, 0.9641, 0.8862], ["O", 0.0044, 0.9884, 0.9593], ["Mg", 0.346, 0.3347, 0.6631], ["Mg", 0.0022, 0.3544, 0.7305], ["O", 0.3888, 0.1751, 0.6459], ["O", 0.6953, 0.4531, 0.8133], ["O", 0.1641, 0.0476, 0.8763], ["Si", 0.8068, 0.4924, 0.9486], ["O", 0.3213, 0.1582, 0.9613], ["Mg", 0.9702, 0.6879, 0.6651], ["Mg", 0.8518, 0.3643, 0.6662], ["O", 0.8912, 0.1776, 0.7629], ["O", 0.5396, 0.8868, 0.695], ["O", 0.7059, 0.7058, 0.6952], ["O", 0.1223, 0.8965, 0.8174], ["O", 0.1861, 0.3717, 0.9599], ["O", 0.6779, 0.5686, 0.8606], ["O", 0.0334, 0.5023, 0.6437], ["Si", 0.1008, 0.3677, 0.8473], ["Mg", 0.6223, 0.8084, 0.7206], ["O", 0.0375, 0.8036, 0.9053], ["O", 0.1727, 0.1563, 0.6773], ["O", 0.6706, 0.8465, 0.9593], ["O", 0.4216, 0.6178, 0.7987], ["O", 0.2002, 0.5474, 0.6916], ["Si", 0.5324, 0.1727, 0.6578], ["O", 0.7046, 0.7171, 0.8008], ["Mg", 0.84, 0.6814, 0.8897], ["O", 0.2295, 0.8394, 0.8642], ["O", 0.3566, 0.6493, 0.9621], ["O", 0.1893, 0.0807, 0.7319], ["O", 0.4981, 0.4917, 0.6432], ["Mg", 0.7975, 0.4715, 0.7789], ["Mg", 0.0918, 0.7081, 0.8295], ["O", 0.3383, 0.7939, 0.7481], ["O", 0.638, 0.1304, 0.9034], ["O", 0.7835, 0.6154, 0.9632], ["O", 0.7365, 0.3571, 0.8597], ["Mg", 0.7239, 0.2528, 0.7196], ["Si", 0.3363, 0.5019, 0.9488], ["O", 0.4546, 0.6236, 0.8607], ["Si", 0.1838, 0.5253, 0.6578], ["O", 0.8305, 0.5198, 0.915], ["Mg", 0.456, 0.9657, 0.723], ["Mg", 0.3038, 0.6156, 0.7292], ["Mg", 0.5776, 0.2456, 0.8831], ["Mg", 0.8594, 0.0131, 0.9412], ["O", 0.1756, 0.2987, 0.8656], ["O", 0.8632, 0.5214, 0.6872], ["Mg", 0.4582, 0.3042, 0.939], ["Si", 0.064, 0.0017, 0.8113], ["O", 0.7466, 0.2359, 0.7962], ["Mg", 0.8559, 0.7667, 0.7684], ["O", 0.9737, 0.9595, 0.7819], ["O", 0.1522, 0.835, 0.6439], ["O", 0.8436, 0.1665, 0.6442], ["O", 0.9986, 0.842, 0.6935], ["Mg", 0.5623, 0.5159, 0.7193], ["O", 0.1983, 0.1606, 0.8074], ["O", 0.858, 0.9752, 0.681], ["O", 0.6805, 0.7047, 0.9059], ["O", 0.1899, 0.3847, 0.6458], ["O", 0.4731, 0.1013, 0.8542], ["O", 0.6663, 0.3401, 0.9584], ["O", 0.3102, 0.6694, 0.6429], ["Mg", 0.1488, 0.8866, 0.7276], ["O", 0.8574, 0.4045, 0.7455], ["O", 0.9249, 0.1262, 0.9064], ["O", 0.638, 0.8228, 0.6406], ["Mg", 0.5574, 0.5866, 0.7733], ["Mg", 0.5945, 0.7943, 0.8809], ["O", 0.2916, 0.9213, 0.6972], ["Mg", 0.6933, 0.9854, 0.6653], ["O", 0.8324, 0.6911, 0.6402], ["Mg", 0.659, 0.6693, 0.655], ["O", 0.4754, 0.4899, 0.9611], ["O", 0.7103, 0.5618, 0.75], ["Mg", 0.02, 0.0997, 0.8721], ["O", 0.3029, 0.9837, 0.9115], ["Mg", 0.518, 0.5226, 0.8879], ["Mg", 0.4839, 0.8354, 0.9427], ["O", 0.4694, 0.328, 0.8983], ["Mg", 0.0752, 0.6649, 0.9302], ["O", 0.99, 0.557, 0.7989], ["Mg", 0.9827, 0.1784, 0.6796], ["O", 0.358, 0.5041, 0.9153], ["Si", 0.762, 0.5016, 0.8447], ["O", 0.1533, 0.492, 0.7569], ["O", 0.4258, 0.3513, 0.8329], ["O", 0.1647, 0.5371, 0.855], ["Mg", 0.1765, 0.9795, 0.9431], ["O", 0.1555, 0.8075, 0.9608], ["Si", 0.8591, 0.853, 0.6997], ["Mg", 0.3723, 0.841, 0.67], ["O", 0.5652, 0.1837, 0.6911], ["Mg", 0.6702, 0.1589, 0.9433], ["Mg", 0.9551, 0.4684, 0.8769], ["Mg", 0.4491, 0.807, 0.7831], ["Mg", 0.3356, 0.6516, 0.8316], ["O", 0.5087, 0.0204, 0.6441], ["Si", 0.2204, 0.2109, 0.7117], ["Mg", 0.5513, 0.5725, 0.8287], ["O", 0.0156, 0.7307, 0.75], ["O", 0.8493, 0.1806, 0.9588], ["Si", 0.1793, 0.916, 0.8871], ["O", 0.6261, 0.0942, 0.7457], ["Mg", 0.2613, 0.4416, 0.7836], ["Mg", 0.7791, 0.1257, 0.8771], ["O", 0.4298, 0.1548, 0.7994], ["O", 0.397, 0.3743, 0.7776], ["Mg", 0.9658, 0.3696, 0.7889]]}, "definitions": "The barrier for holes is the channel's valence edge less the insulator's, and that for electrons is the insulator's conduction edge less the channel's. By our own rule, the glass's valence edge passes over one filled level for every 20 anions, which in oxides usually puts it 0.2 to 0.7 eV under the highest, and with nitrogen can put it further. Its conduction edge passes over up to as many empty levels that are spread over fewer than ten atoms.", "run_times": ["r²SCAN and HSE06 on the channel's crystal (4 atoms): 11 s on 16 vCPUs (Intel Xeon).", "melt, quench and vibrations of the glass with PET-MAD, 6 runs (132 atoms): 2,830 to 3,625 s each on 4 vCPUs (AMD EPYC).", "r²SCAN relaxation of the glass in the DFT code, 6 runs (132 atoms): 139 to 285 s each on 16 vCPUs (AMD EPYC, Intel Xeon).", "levels of the glass in the DFT code, once with HSE06 and twice with dielectric-dependent PBE0, 6 runs (132 atoms): 309 to 537 s each on 16 vCPUs (AMD EPYC, Intel Xeon).", "melt and quench of the insulator on the channel with PET-MAD, 10 runs (309 atoms): 783 to 2,295 s each on 16 vCPUs (AMD EPYC, Intel Xeon).", "r²SCAN relaxation of the stack in the DFT code, 10 runs (399 atoms): 324 to 617 s each on 16 vCPUs (AMD EPYC, Intel Xeon)."]}